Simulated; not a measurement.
{"formula": "WCrCoIr", "space_group": "Pmmm", "property": "optical response and colour of a metal", "method": {"name": "r²SCAN", "program": "dft", "known_error": "In our tests on 21 metals, its reflectance near 633 nm missed the measured one by 4 percentage points in the median, but by 19 to 28 in copper, TiN and AuAl₂, and in an earlier test by 38 in VN."}, "notes": ["The spectrum is that of independent particles, without local fields or spin–orbit coupling. The free electrons' damping isn't calculated, but taken as 0.1 eV. The transitions between bands are smeared by 0.1 eV, and their lifetimes, which would smooth peaks and dips, are left out.", "A reflectance is a flat surface's at normal incidence, and the colour is that of its mirror reflection in daylight. They and ε are means over polarisations. The film is free-standing and has that mean ε, and the sunlight is AM1.5G. The sphere is far smaller than the wavelength, and a value for a range is a mean over photon energy.", "These are the figures of the magnetic order that is given, and can change much with that order. The plasma energy and colour can be far off if the moments are false.", "The lowest plasmon is taken as the first energy at which ε₁ rises through zero with an ε₂ under 2, or under 5 if that zero is sharp. The strongest peak of energy loss can lie far higher. Over 8 eV ε₁ often grazes zero, so the plasmon can be many eV wide, and another zero could have counted. Its energy hasn't been tested against measurement.", "The remaining notes are on the crystal's structure and ground state.", "r²SCAN puts the magnetic metals Cr, Fe and Co too low in energy beside many of their compounds, so one that has been made can seem unstable, most of all where that element is among its competing phases.", "r²SCAN can give a metal moments that are too large, or that the real one lacks, and can choose the wrong order."], "caution": "The crystal's structure or ground state is in some doubt; see the notes after the results.", "structure": {"cell": {"a": 3.697, "b": 3.78, "c": 3.765}, "sites": [["W", "1a", 0, 0, 0], ["Cr", "1d", 0.5, 0, 0.5], ["Co", "1f", 0.5, 0.5, 0], ["Ir", "1g", 0, 0.5, 0.5]], "relaxed_in": "r²SCAN", "starting_structure": "a calculated one from the Alexandria database"}, "values": {"unscreened_plasma_energy_of_free_electrons_eV": 5.39, "least_unscreened_plasma_energy_over_polarisations_eV": 5.02, "polarisation_of_plasmon_and_onset": "along b", "lowest_plasmon_eV": 15.44, "interband_onset_eV": null, "reflectance_percent": {"450 nm": 63, "550 nm": 65, "633 nm": 63, "650 nm": 62}, "permittivity_at_633_nm": {"ε1": 8.4, "ε2": 43}, "interband_ε2": {"0.5 eV": 48, "0.75 eV": 44, "1 eV": 35, "1.25 eV": 33, "1.5 eV": 36, "2 eV": 42, "3 eV": 29, "5 eV": 11}, "colour_CIELAB": {"L*": 84, "a*": -1, "b*": 1, "C*": 1}, "sunlight_absorbed_by_an_opaque_piece_percent": 36, "daylight_through_a_10_nm_film_percent": 9, "width_of_hyperbolic_range_eV": 0.0, "absorption_of_a_small_sphere_in_water_um2_per_um3": {"400 to 700 nm": 7.4, "700 to 1350 nm": 3.4}, "mean_interband_ε2_from_800_to_2500_nm": 38}, "ground_state": {"method": "r²SCAN", "program": "dft", "energy_above_hull_meV_per_atom": 143, "magnetic_order": "ferrimagnetic", "kind_of_order_is_decided_in_this_method": false}, "notes_on_the_results": {"notes": ["The free electrons' plasma energy is 5.39 eV (5.0 along a, 5.8 along b and 5.3 along c). The plasmon is given for light polarised along b, where the crystal conducts best. That polarisation's ε₁ first rises through zero at 1.21 eV, but with an ε₂ of 28 that is too damped to count as a plasmon. The lowest zero that is sharp, or has little loss, is the plasmon at 15.44 eV.", "Up to 8 eV, the mean ε₂ of the transitions between bands has a local peak of 42 at 2.0 eV. For light polarised along b, the ε₂ of the transitions between bands is already over 1 at 0.3 eV, the lowest energy that is looked at, so no onset is given. A clear window, in which it stays under 1 just above the plasmon, is looked for only where the plasmon lies under 5 eV.", "At 633 nm, depending on the polarisation, it reflects 64% along a, 59% along b and 64% along c, a contrast of 5 points.", "The absorption of a small sphere of it in water has no strong, clear peak between 0.5 and 5 eV, but rises to 42 μm² per μm³ by 5 eV. The sphere's plasmon needs ε₁ near −3.5 and a small ε₂.", "From 0.83 eV to 1.21 eV, ε₁ is negative for one polarisation and positive for another, and that is the widest of several such stretches. But to count as hyperbolic it has to be larger in size than ε₂ in both, and no such range is 0.05 eV wide. Within that stretch it comes nearest at 1.10 eV, where ε is 8.3 + 37i along a, −8.3 + 31i along b and 11 + 40i along c.", "The remaining notes are on the crystal's structure and ground state.", "The magnetic order is undecided, since the lowest states are too close to rank with confidence."]}, "run_times": {"this_property": ["r²SCAN single point with independent-particle optics (4 atoms, 4,050 k-points, 2,025-point k-mesh for the optics, 70 bands, k·p interpolation between the k-points, spin-polarised): 73 s on 16 vCPUs (AMD EPYC)."]}}